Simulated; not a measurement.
{"formula": "K2CeDySe4", "space_group": "P2/m", "property": "relaxed structure and formation energy", "method": {"name": "r²SCAN+rVV10", "program": "our DFT code"}, "notes": ["A learned potential took the relaxation's first steps, and DFT finished it. No distortion of lower symmetry was looked for, except any that an order of spins or orbitals brings, so the crystal may be unstable against one.", "The hull is built from a list of measured and predicted phases of these elements, in the same method. Most of those were relaxed by a learned potential and then loosely by DFT, which in a few left the potential's cell as it was.", "A label such as K1 counts that element's sites, in the structure's order.", "The formation energy is relative to bcc K, fcc Ce, hcp Dy (taken without spin, though weak 5d moments would lower that metal by about 20 meV per atom in r²SCAN with 4f frozen) and trigonal Se.", "Our list of phases has no other structure of this formula, so none was compared.", "Dy is calculated as trivalent, with its 4f electrons held in the core, so their moment and levels are left out. Its PAW file is pslibrary's, regenerated with an added f projector that was set by agreement with VASP.", "Holding 4f in the core leaves false steps in formation energy from one lanthanide to the next. The energy above the hull mostly cancels these steps. r²SCAN leaves the 4f electron of trivalent Ce at the Fermi level, which can make an insulator a metal. A partly filled 4f shell has several states in r²SCAN, and a calculation can end in one that is up to 0.1 eV per atom above the lowest. A frozen 4f shell overstates the lanthanides' contraction. In our r²SCAN tests against measured cells, insulators' volumes were typically 2% too large with Pr or Nd and 1 to 2% too small with Dy to Tm, against 0.5% too large with Y, La or Lu.", "r²SCAN+rVV10 can choose the wrong magnetic order, or give one to a crystal that really has none.", "The moment on Ce is the spin alone, without the orbital moment, which opposes the spin and is usually larger."], "caution": "Some of these results are doubtful; see the notes after them.", "structure": {"cell": {"a": 7.394, "b": 4.264, "c": 7.937, "beta": 108.03}, "sites": [["K", "1a", 0, 0, 0], ["K", "1e", 0.5, 0.5, 0], ["Ce", "1f", 0, 0.5, 0.5], ["Dy", "1g", 0.5, 0, 0.5], ["Se", "2m", 0.2469, 0, 0.7124], ["Se", "2n", 0.2724, 0.5, 0.2914]], "relaxed_in": "r²SCAN+rVV10", "before_relaxation": {"source": "a calculated one from the Alexandria database", "space_group": "P2/m", "cell": {"a": 7.449, "b": 4.299, "c": 8.068, "beta": 107.9}, "sites": [["K", "1a", 0, 0, 0], ["K", "1e", 0.5, 0.5, 0], ["Ce", "1f", 0, 0.5, 0.5], ["Dy", "1g", 0.5, 0, 0.5], ["Se", "2m", 0.244, 0, 0.7086], ["Se", "2n", 0.2721, 0.5, 0.2942]]}}, "values": {"formation_energy_eV_per_atom": -2.037, "energy_above_hull_meV_per_atom": 7, "band_gap_eV": 0.84, "gap_is_direct": true, "least_direct_gap_eV": 0.84, "density_g_per_cm3": 4.86, "volume_Å3_per_atom": 29.75, "magnetic_order_without_the_4f_moments_of_Dy": "ferromagnetic", "kind_of_order_is_decided_in_this_method": false, "net_moment_without_the_4f_moments_of_Dy_μB_per_formula_unit": 1.0, "dimensions_of_bonding": 3, "is_polar": false, "nearest_neighbours_Å": {"Dy–Se": 2.88, "Ce–Se": 2.97, "K–Se": 3.25}, "neighbours": {"K1": "6 Se (4 at 3.33 and 2 at 3.34 Å) [KSe₆ octahedron, angles 80 to 100°]", "K2": "6 Se (2 at 3.25 and 4 at 3.26 Å) [KSe₆ octahedron, angles 79 to 101°]", "Ce": "6 Se (4 at 2.97 and 2 at 2.98 Å) [CeSe₆ octahedron, angles 85 to 95°]", "Dy": "6 Se (2 at 2.88 and 4 at 2.90 Å) [DySe₆ octahedron, angles 85 to 95°]", "Se1": "1 Dy at 2.88 Å, 2 Ce at 2.97 Å and 3 K (2 at 3.26 and 1 at 3.34 Å)", "Se2": "2 Dy at 2.90 Å, 1 Ce at 2.98 Å and 3 K (1 at 3.25 and 2 at 3.33 Å)"}, "lowest_mixture_of_other_formulas": [{"formula": "KCeSe2", "space_group": "R-3m", "share_of_atoms": 0.5, "formation_energy_eV_per_atom": -2.028, "structure_is_by_analogy": true}, {"formula": "KDySe2", "space_group": "R-3m", "share_of_atoms": 0.5, "formation_energy_eV_per_atom": -2.059, "structure_is_by_analogy": true}], "energy_above_that_mixture_meV_per_atom": 7}, "notes_on_the_results": {"notes": ["Another state ties with parallel spins, which are shown by convention.", "Through its 6 Se, Ce shares edges with 2 Ce and 4 Dy. Through its 6 Se, Dy shares edges with 4 Ce and 2 Dy. That count leaves out K.", "The magnetic order is undecided, since the lowest states are too close to rank with confidence.", "The gap depends on the order: in r²SCAN+rVV10 and on the same k-points, another state, with opposed spins and no net moment, has a gap that is 0.07 eV wider.", "The band gap is direct, at the zone-boundary point k = (0.5, 0.5, −0.5). Both edges of the gap belong to the majority spin. The valence bands are as high at the zone-boundary point k = (0, 0.5, 0), to within 0.01 eV. Here k is in the reciprocal axes of the conventional cell.", "Beside the open 4f shell of trivalent Ce, the gap in r²SCAN+rVV10 usually opens at the 4f levels, and one of this size was typically a third of HSE06's in our tests."], "on_the_method": {"known_error": "On compounds with a large volume per atom in our tests, it missed measured formation enthalpies by 0.06 eV per atom and volumes by 1.7% on average. Its competing phases and elements may have used any of our builds. Put on one zero, their energies agreed within 0.13 meV per atom in nine of ten, but about one magnetic run in fifty ended in another state."}}, "run_times": {"relaxation_and_ground_state": ["The learned potential PET-OMat, first guess at the structure, which DFT may not use (8 atoms): 13 s on 4 vCPUs (AMD EPYC).", "Our DFT code, r²SCAN+rVV10 single point, 6 runs (8 atoms, spin-polarised): from 17 s (54 k-points, light settings) to 29 s (36 k-points) on 4 vCPUs (AMD EPYC), summing to 1.9 min.", "Our DFT code, r²SCAN+rVV10 single point, 11 runs (spin-polarised): from 8 s (16 atoms, 3×3×3 k-mesh, light settings) to 34 s (16 atoms, 84 k-points) on 16 vCPUs, summing to 2.8 min.", "Our DFT code, r²SCAN+rVV10 relaxation (8 atoms, 80 k-points, spin-polarised, 6 steps): 88 s on 16 vCPUs (Intel Xeon).", "Our DFT code, r²SCAN+rVV10 single point (8 atoms, 54 k-points, light settings): 5 s on 4 vCPUs (AMD EPYC).", "Our DFT code, r²SCAN+rVV10 single point with band energies, 2 runs (8 atoms, 168 k-points, spin-polarised): 22 s (bands at 20 k-points) and 53 s (bands at 169 k-points) on 16 vCPUs.", "Together these used 98 vCPU-minutes."]}}